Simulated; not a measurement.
{"formula": "BaY2Si2O7F2", "space_group": "P-1", "property": "surface energy and band edges", "of": {"face": "(0 1 0)", "termination": "F, with O at 0.23 Å beneath it as cut"}, "method": {"name": "r²SCAN on a slab, with HSE06 for the band edges that are marked so", "program": "dft", "known_error": "In our tests on ten faces, ionisation energies were on average 0.4 eV off in HSE06 and 0.8 in r²SCAN, and up to 1.1 and 1.7 too low (MgO), and seven faces' affinities 0.3 and 0.4 eV off on average, and up to 0.9 and 1.2; the surface energy is untested."}, "notes": ["The band edges are the crystal's own, and leave out the face's states in the gap.", "The cut breaks 6.7 Ba–O (2.69 to 2.81 Å), 3.4 Y–F (2.35 Å) and 3.4 Y–O (2.24 Å) bonds per nm², for the two new faces together.", "The slab is bare and stoichiometric. A learned potential (PET-OMat) chose its cut and starting positions, from which r²SCAN relaxed it, with its middle held. A reconstruction may have been missed.", "The remaining notes are on the crystal's structure and ground state.", "The gap in r²SCAN is typically 20 to 30% too narrow, by our tests."], "caution": "Some of these results are doubtful; see the notes after them.", "values": {"surface_energy_J_per_m2": 0.66, "ionisation_energy_eV": 6.56, "electron_affinity_eV": 0.7, "ionisation_energy_hse06_eV": 7.35, "electron_affinity_hse06_eV": 0.42, "gap_at_face_eV": 5.19, "filled_surface_states_above_valence_top_eV": 0.45, "empty_surface_states_below_conduction_bottom_eV": 0.22, "tensile_surface_stress_averaged_over_directions_N_per_m": 1.0, "outer_atoms_move_out_from_slab_middle_A": {"F": -0.11}}, "structure": {"cell": {"a": 5.168, "b": 6.842, "c": 11.744, "alpha": 92.96, "beta": 102.14, "gamma": 111.48}, "sites": [["Ba", "2i", 0.094, 0.3803, 0.2497], ["Y", "2i", 0.1729, 0.2017, 0.624], ["Y", "2i", 0.3166, 0.1948, 0.9559], ["Si", "2i", 0.2722, 0.9321, 0.218], ["Si", "2i", 0.372, 0.7516, 0.5656], ["O", "2i", 0.0215, 0.2737, 0.7909], ["O", "2i", 0.1272, 0.8534, 0.5558], ["O", "2i", 0.1722, 0.0587, 0.1168], ["O", "2i", 0.2942, 0.554, 0.6399], ["O", "2i", 0.3171, 0.0689, 0.3476], ["O", "2i", 0.4253, 0.7027, 0.4395], ["O", "2i", 0.448, 0.1183, 0.7846], ["F", "2i", 0.2862, 0.8261, 0.9457], ["F", "2i", 0.346, 0.4817, 0.0705]], "relaxed_in": "r²SCAN", "starting_structure": "a measured one from the Crystallography Open Database", "slab": {"atoms": 84, "thickness_A": 18.9, "surface_cell": {"a": 5.17, "b": 11.74, "gamma": 77.9}}}, "ground_state": {"method": "r²SCAN", "program": "dft", "energy_above_hull_meV_per_atom": 0, "magnetic_order": "none"}, "notes_on_the_results": {"notes": ["The lowest of the face's empty states lies only 0.92 eV under the vacuum level, and so may reach well outside the face."]}, "run_times": {"this_property": ["The learned potential PET-OMat, first guess at the structure, which DFT may not use (28 atoms): 11 s on 4 vCPUs (AMD EPYC).", "The learned potential PET-OMat, screening and relaxations of candidate slabs, 3 runs (at most 128 atoms): from 3.1 min (1 face) to 25 min (18 faces) on 16 vCPUs, summing to 32 min.", "r²SCAN relaxation in a fixed cell, 6 runs (cell with vacuum): from 19 s (28 atoms, 12 k-points, 8 steps) to 2.1 min (168 atoms, 3 k-points, 6 steps) on 16 vCPUs (AMD EPYC), summing to 5.9 min.", "r²SCAN single point, 11 runs: from 10 s (28 atoms, 32 k-points) to 88 s (168 atoms, 6 k-points, cell with vacuum) on 16 vCPUs (AMD EPYC), summing to 5.2 min.", "r²SCAN single point (28 atoms, 6 k-points, cell with vacuum): 18 s on 4 vCPUs (AMD EPYC).", "r²SCAN single point with band energies, 3 runs (cell with vacuum): from 44 s (56 atoms, 12 k-points, bands at 29 k-points) to 3.9 min (168 atoms, 6 k-points, bands at 17 k-points) on 16 vCPUs (AMD EPYC), summing to 5.8 min.", "r²SCAN single point with band energies, 2 runs (28 atoms, bands at 1 k-point): 18 s (18 k-points) and 21 s (24 k-points) on 4 vCPUs (AMD EPYC).", "HSE06 single point with band energies (28 atoms, 18 k-points, bands at 1 k-point): 25 s on 16 vCPUs (AMD EPYC).", "HSE06 single point, 2 runs (6 k-points, cell with vacuum): 4.0 min (28 atoms) and 29 min (56 atoms) on 16 vCPUs (AMD EPYC).", "HSE06 single point (112 atoms, 2 k-points, cell with vacuum): 58 min on 32 vCPUs (AMD EPYC).", "Together these used 53 vCPU-hours.", "These runs were for 3 cuts of its faces together."]}}